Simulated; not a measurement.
{"formula": "BaFe4Ti2O11", "space_group": "C2/c", "property": "relaxed structure and formation energy", "method": {"name": "r²SCAN+U (U = 2.5 eV on Fe and 1.4 eV on Ti)", "program": "dft", "known_error": "On oxides and halides with a U in our tests, it missed measured formation enthalpies by 0.03 eV per atom and volumes by 1% on average. Its competing phases and elements may have used any of our builds. Put on one zero, their energies agreed within 0.13 meV per atom in nine of ten, but about one magnetic run in fifty ended in another state."}, "notes": ["A learned potential took the relaxation's first steps, and DFT finished it. No distortion of lower symmetry was looked for, except any that an order of spins or orbitals brings, so the crystal may be unstable against one.", "The hull is built from a list of measured and predicted phases of these elements, in the same method. Most of those were relaxed by a learned potential and then loosely by DFT, which in a few left the potential's cell as it was.", "The energies of the metals with a U, and of O₂, F₂ and Cl₂, each have a shift that is fitted to measured formation enthalpies.", "A label such as Fe1 counts that element's sites, in the structure's order.", "The formation energy is relative to bcc Ba, Fe's fitted energy, Ti's fitted energy and O₂'s fitted energy.", "In our tests on oxides, the gap in r²SCAN with a U missed measured ones by 0.5 eV on average, and was about as often too wide as too narrow.", "r²SCAN+U can choose the wrong magnetic order, or give one to a crystal that really has none."], "structure": {"cell": {"a": 5.91, "b": 10.23, "c": 13.242, "beta": 90.33}, "sites": [["Ba", "4e", 0, 0.8341, 0.25], ["Fe", "4a", 0, 0, 0], ["Fe", "4c", 0.25, 0.25, 0], ["Fe", "8f", 0.0055, 0.4987, 0.1401], ["Ti", "4d", 0.25, 0.25, 0.5], ["Ti", "4e", 0, 0.1674, 0.25], ["O", "4e", 0, 0.3467, 0.25], ["O", "8f", 0.0081, 0.1698, 0.4117], ["O", "8f", 0.0064, 0.3257, 0.5798], ["O", "8f", 0.2332, 0.4221, 0.7513], ["O", "8f", 0.241, 0.086, 0.9205], ["O", "8f", 0.2422, 0.0897, 0.5795]], "relaxed_in": "r²SCAN+U (U = 2.5 eV on Fe and 1.4 eV on Ti)", "before_relaxation": {"source": "a calculated one from the Materials Project", "space_group": "C2/c", "cell": {"a": 5.977, "b": 10.357, "c": 13.334, "beta": 90.26}, "sites": [["Ba", "4e", 0, 0.8338, 0.25], ["Fe", "4a", 0, 0, 0], ["Fe", "4c", 0.25, 0.25, 0], ["Fe", "8f", 0.0026, 0.4992, 0.1408], ["Ti", "4d", 0.25, 0.25, 0.5], ["Ti", "4e", 0, 0.1671, 0.25], ["O", "4e", 0, 0.3455, 0.25], ["O", "8f", 0.0072, 0.169, 0.4117], ["O", "8f", 0.0087, 0.3257, 0.5799], ["O", "8f", 0.2328, 0.4222, 0.7516], ["O", "8f", 0.2386, 0.087, 0.92], ["O", "8f", 0.2427, 0.0914, 0.5799]]}}, "values": {"formation_energy_eV_per_atom": -2.418, "energy_above_hull_meV_per_atom": 34, "band_gap_eV": 2.02, "gap_is_direct": false, "least_direct_gap_eV": 2.09, "density_g_per_cm3": 5.25, "volume_Å3_per_atom": 11.12, "magnetic_order": "ferrimagnetic", "kind_of_order_is_decided_in_this_method": true, "net_moment_μB_per_formula_unit": 0.0, "dimensions_of_bonding": 3, "is_polar": false, "nearest_neighbours_Å": {"Ti–O": 1.82, "Fe–O": 1.91, "Ba–O": 2.79}, "neighbours": {"Ba": "12 O (6 at 2.79, 2 at 2.95 and 4 at 2.96 Å) [BaO₁₂ anticuboctahedron]", "Fe1 and Fe2": "6 O at 1.98 to 2.09 Å [FeO₆ octahedron, angles 84 to 96°]", "Fe3": "6 O at 1.91 to 2.18 Å [FeO₆ octahedron, uneven bonds, angles 79 to 105°]", "Ti1": "6 O (4 at 1.95 and 2 at 2.02 Å) [TiO₆ octahedron]", "Ti2": "5 O (2 at 1.82, 1 at 1.83 and 2 at 2.14 Å) [TiO₅ trigonal bipyramid]", "O1 and O4": "1 Ti at 1.82 to 1.83 Å, 2 Fe at 2.13 to 2.18 Å and 2 Ba at 2.95 to 2.96 Å", "O2": "2 Ti at 2.02 and 2.14 Å and 2 Fe at 2.09 Å", "O3 and O6": "1 Ti at 1.95 Å, 2 Fe at 1.97 to 2.00 Å and 1 Ba at 2.79 Å", "O5": "3 Fe (1 at 1.91 and 2 at 1.98 Å) and 1 Ba at 2.79 Å"}, "shortest_distances_of_other_pairs_Å": {"Fe–Fe": 2.91, "Fe–Ti": 2.95, "Ba–Ti": 3.41, "Ba–Fe": 3.67, "Ti–Ti": 3.71}, "lowest_mixture_of_other_formulas": [{"formula": "Fe2O3", "space_group": "R-3c", "share_of_atoms": 0.556, "formation_energy_eV_per_atom": -1.703, "structure_is_from": "the Materials Project"}, {"formula": "Ba4Ti13O30", "space_group": "Cmce", "share_of_atoms": 0.29, "formation_energy_eV_per_atom": -3.374, "structure_is_from": "the Materials Project"}, {"formula": "BaTiO3", "space_group": "R3m", "share_of_atoms": 0.154, "formation_energy_eV_per_atom": -3.412, "structure_is_from": "the Materials Project"}], "energy_above_that_mixture_meV_per_atom": 34}, "notes_on_the_results": {"notes": ["Through its 12 O, Ba shares faces with 6 Fe, edges with 4 Fe and 5 Ti, and corners with 6 Ba. Through their 6 O, Fe1 and Fe2 each share edges with 2 Ba, 2 Fe and 2 Ti, and corners with 4 Fe (Fe–O–Fe 124 to 126°) and 2 Ti. Through its 6 O, Fe3 shares faces with 3 Ba and 1 Fe, and corners with 4 Fe (Fe–O–Fe 124 to 126°) and 5 Ti. Through its 6 O, Ti1 shares edges with 2 Ba and 4 Fe, and corners with 4 Fe and 2 Ti (Ti–O–Ti 127°). Through its 5 O, Ti2 shares edges with 3 Ba, and corners with 10 Fe and 2 Ti (Ti–O–Ti 127°).", "No other structure of this formula was found to lie lower.", "Its opposed Fe moments are equal, as in an antiferromagnet, and it counts as ferrimagnetic only because no symmetry relates their sites.", "Occupations of the d shells' natural orbitals, out of 1 for each spin, with U = 2.5 eV on Fe and 1.4 eV on Ti: Fe1, majority 1.00 × 3, 0.99, 0.98 and minority 0.28, 0.26, 0.12, 0.09, 0.08; Fe2, majority 1.00 × 3, 0.99, 0.98 and minority 0.28, 0.26, 0.12, 0.09, 0.08; Fe3, majority 1.00, 0.99 × 4 and minority 0.25, 0.23, 0.11 × 2, 0.10; Ti1, majority 0.31, 0.30, 0.20, 0.16, 0.15 and minority 0.30, 0.28, 0.18, 0.15, 0.14. Other sites are left out.", "The band gap is indirect, from the zone-boundary point k = (0.5, 0.5, −0.5) to Γ. Both edges of the gap belong to the spin of the positive moments. The least direct gap within one spin lies at Γ. Here k is in the reciprocal axes of the conventional cell."]}, "run_times": {"relaxation_and_ground_state": ["The learned potential PET-OMat, first guess at the structure, which DFT may not use (36 atoms): 8 s on 4 vCPUs (AMD EPYC).", "r²SCAN+U single point, 55 runs (spin-polarised): from 6 s (36 atoms, 24 k-points, light settings) to 72 s (36 atoms, 120 k-points) on 16 vCPUs, summing to 17 min.", "r²SCAN+U single point (36 atoms, 24 k-points, light settings): 27 s on 4 vCPUs (Intel Xeon).", "r²SCAN+U relaxation, 3 runs (36 atoms, 24 k-points, spin-polarised): from 15 s to 20 s (both of those: 6 steps) on 16 vCPUs (AMD EPYC), summing to 54 s.", "r²SCAN+U single point with band energies, 3 runs (36 atoms, 120 k-points, spin-polarised): from 29 s (bands at 17 k-points) to 51 s (bands at 81 k-points) on 16 vCPUs (AMD EPYC), summing to 2.0 min.", "Together these used 5.3 vCPU-hours."]}}